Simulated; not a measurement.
{"formula": "Cs4AmO5", "space_group": "I4", "property": "Bader charges", "method": {"name": "r²SCAN, with Bader's analysis of the density", "program": "our DFT code", "known_error": "In our tests on over 100 crystals, our DFT code's and VASP's mean charges of an element differed by 0.01 e in the median, and by about 0.3 e at most, in perchlorates, where our DFT code's match a calculation with all the electrons."}, "notes": ["Sites are numbered by element in the order of the structure's list, and are given only where an element's atoms differ by 0.05 e or more.", "A Bader charge is not an oxidation state: in a salt it's usually smaller, and in an alloy it also counts how the atoms share the space.", "Our own script averages the atoms' charges, and gives any maximum of the density on a bond between two like atoms of a non-metal or metalloid to those atoms.", "The values leave out spin–orbit coupling.", "The remaining notes are on the crystal's structure and ground state.", "Nearly all the compounds of Am from which the hull is built are copies of like elements' compounds, so a missing competing phase is likelier than usual.", "A partly filled 5f shell has several states in r²SCAN, and a calculation can end in one that is up to 0.1 eV per atom above the lowest, with another gap and another ranking of the magnetic orders. In our tests against measurement, r²SCAN bound trivalent americium too weakly, by about 0.8 eV for each Am atom, and tetravalent by 0.4. So it can make americium divalent where it really isn't.", "r²SCAN puts the filled 5f levels of americium too high and the empty ones too low, so the real gap may be much wider than r²SCAN's, as it was by 1.5 to 2 eV in our tests of three dioxides.", "r²SCAN can choose the wrong magnetic order, or give one to a crystal that really has none."], "caution": "The crystal's structure or ground state is in some doubt; see the notes after the results.", "structure": {"cell": {"a": 9.079, "c": 5.782}, "sites": [["Cs", "8c", 0.095, 0.2978, 0], ["Am", "2a", 0, 0, 0.4794], ["O", "2a", 0, 0, 0.1107], ["O", "8c", 0.0735, 0.2061, 0.4956]], "relaxed_in": "r²SCAN", "starting_structure": "a guess, made by putting other elements into another crystal's structure, with its cell estimated from like compounds, by learned potentials and a fit to DFT's volumes"}, "values": {"mean_charges_e": {"Cs": 0.83, "Am": 2.42, "O": -1.14}, "charges_of_unlike_sites_e": {"O1": -1.28, "O2": -1.11}, "mean_basin_volumes_Å3": {"Cs": 34.4, "Am": 16.2, "O": 16.9}}, "ground_state": {"method": "r²SCAN", "program": "our DFT code", "energy_above_hull_meV_per_atom": 30, "magnetic_order": "antiferromagnetic"}, "notes_on_the_results": {"notes": ["The remaining notes are on the crystal's structure and ground state.", "The crystal lies 30 meV per atom above another structure of this formula, one built by analogy with a form of K₄UO₅, in space group P-1.", "The ground state's moments on americium are the spins alone, without the orbital moments that spin–orbit coupling brings. The real moments on americium, and their order, may be quite different, or they may vanish."]}, "run_times": {"this_property": ["Our DFT code, r²SCAN single point with Bader charges (20 atoms, 96 k-points, spin-polarised): 12 min on 16 vCPUs (Intel Xeon)."]}}